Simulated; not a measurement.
{"formula": "NiPd3Sn2", "space_group": "Ibam", "property": "relaxed structure and formation energy", "method": {"name": "r²SCAN", "program": "dft", "known_error": "On alloys and other crystals with few anions or none in our tests, it missed measured formation enthalpies by 0.05 eV per atom and volumes by 1.5% on average. Its competing phases and elements may have used any of our builds. Put on one zero, their energies agreed within 0.13 meV per atom in nine of ten, but about one magnetic run in fifty ended in another state."}, "notes": ["A learned potential took the relaxation's first steps, and DFT finished it. No distortion of lower symmetry was looked for, except any that an order of spins or orbitals brings, so the crystal may be unstable against one.", "The values with spin–orbit coupling rest on a further run, with no atom moved. All the others leave it out.", "The hull is built from a list of measured and predicted phases of these elements, in the same method. Most of those were relaxed by a learned potential and then loosely by DFT, which in a few left the potential's cell as it was.", "In our tests the cohesive energies of 22 transition metals missed by 0.4 eV per atom on average, and a compound carries its elements' errors in proportion.", "The states at the Fermi level are averaged over about 0.1 eV.", "A label such as Pd1 counts that element's sites, in the structure's order.", "Our list of phases has no other structure of this formula, so none was compared.", "r²SCAN puts grey tin, the reference for Sn, about 0.1 eV per atom too far below white tin, the metal (against the real difference in Mehl et al., arXiv:2010.07168). So a metal's formation energy can be about 0.1 eV too high for each Sn atom, as our fit to measured intermetallics also finds, with a wide scatter. That changes its energy above the hull only where elemental Sn is a competing phase."], "structure": {"cell": {"a": 5.465, "b": 13.416, "c": 5.488}, "sites": [["Ni", "4a", 0, 0, 0.25], ["Pd", "4b", 0.5, 0, 0.25], ["Pd", "8j", 0.24, 0.3275, 0], ["Sn", "8j", 0.2303, 0.1313, 0]], "relaxed_in": "r²SCAN", "before_relaxation": {"source": "a calculated one from the Alexandria database", "space_group": "Ibam", "cell": {"a": 5.529, "b": 13.51, "c": 5.564}, "sites": [["Ni", "4a", 0, 0, 0.25], ["Pd", "4b", 0.5, 0, 0.25], ["Pd", "8j", 0.2405, 0.3292, 0], ["Sn", "8j", 0.2314, 0.1323, 0]]}}, "values": {"formation_energy_eV_per_atom": -0.379, "energy_above_hull_meV_per_atom": 61, "cohesive_energy_eV_per_atom": 4.29, "band_gap_eV": 0.0, "states_at_fermi_level_per_eV_per_atom": 0.21, "unenhanced_sommerfeld_coefficient_mJ_per_K2_per_mol_of_atoms": 0.5, "density_g_per_cm3": 10.16, "volume_Å3_per_atom": 16.76, "magnetic_order": "none", "formation_energy_with_spin_orbit_eV_per_atom": -0.375, "band_gap_with_spin_orbit_eV": 0.0, "states_at_fermi_level_with_spin_orbit_per_eV_per_atom": 0.21, "dimensions_of_bonding": 3, "is_polar": false, "nearest_neighbours_Å": {"Ni–Sn": 2.56, "Pd–Sn": 2.63}, "neighbours": {"Ni": "4 Sn at 2.56 Å, 6 Pd (2 at 2.73 and 4 at 3.04 Å) and 2 Ni at 2.74 Å [cuboctahedron]", "Pd1": "4 Sn at 2.67 Å, 2 Ni at 2.73 Å and 6 Pd (2 at 2.74 and 4 at 2.99 Å) [cuboctahedron]", "Pd2": "5 Sn at 2.63 to 2.84 Å, 2 Pd at 2.99 Å and 2 Ni at 3.04 Å", "Sn": "2 Ni at 2.56 Å and 7 Pd at 2.63 to 2.84 Å"}, "shortest_distances_of_other_pairs_Å": {"Sn–Sn": 3.72}, "lowest_mixture_of_other_formulas": [{"formula": "Pd2Sn", "space_group": "Pnma", "share_of_atoms": 0.75, "formation_energy_eV_per_atom": -0.528, "structure_is_from": "the Materials Project"}, {"formula": "Ni3Sn2", "space_group": "Pnma", "share_of_atoms": 0.208, "formation_energy_eV_per_atom": -0.215, "structure_is_from": "the Materials Project"}, {"formula": "Ni", "share_of_atoms": 0.042}], "energy_above_that_mixture_meV_per_atom": 61}, "notes_on_the_results": {"notes": ["The formation energy is relative to ferromagnetic fcc Ni, fcc Pd (ferromagnetic in r²SCAN, unlike the real metal; the moments lower that metal by about 10 meV per Pd atom) and grey Sn.", "No lower state came from starting with parallel or opposed spins.", "It has no gap, as the valence and conduction bands overlap, by at least 0.49 eV.", "With spin–orbit coupling it has no gap, as the valence and conduction bands overlap by at least 0.43 eV. Without it there is none, as they overlap by at least 0.49 eV. The two overlaps come from different k-points, so a change in them needn't all be the coupling's."]}, "run_times": {"relaxation_and_ground_state": ["The learned potential PET-OMat, first guess at the structure, which DFT may not use (12 atoms): 7 s on 4 vCPUs (Intel Xeon).", "r²SCAN single point, 8 runs (12 atoms): from 13 s (160 k-points, light settings) to 49 s (160 k-points, spin-polarised, light settings) on 4 vCPUs (Intel Xeon), summing to 3.6 min.", "r²SCAN single point, 5 runs: from 13 s (12 atoms, 480 k-points) to 75 s (24 atoms, 128 k-points, spin-polarised, light settings) on 16 vCPUs (Intel Xeon), summing to 3.8 min.", "r²SCAN relaxation (12 atoms, 200 k-points, 6 steps): 18 s on 16 vCPUs (Intel Xeon).", "r²SCAN single point with band energies, 3 runs (12 atoms, 200 k-points): from 16 s (bands at 220 k-points) to 28 s (bands at 601 k-points) on 16 vCPUs (Intel Xeon), summing to 62 s.", "r²SCAN single point with band energies (12 atoms, 200 k-points, bands at 40 k-points): 34 s on 4 vCPUs (Intel Xeon).", "r²SCAN single point with density of states (12 atoms, 128 k-points, 1,024-point k-mesh for the density of states): 19 s on 16 vCPUs (Intel Xeon).", "r²SCAN+SOC single point with density of states (12 atoms, 128 k-points, 1,024-point k-mesh for the density of states): 67 s on 16 vCPUs (Intel Xeon).", "r²SCAN+SOC single point with band energies (12 atoms, 128 k-points, bands at 13 k-points): 17 s on 16 vCPUs (Intel Xeon).", "Together these used 2.1 vCPU-hours."]}}